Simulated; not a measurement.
{"formula": "Cs3Y2US6", "space_group": "C2/m", "property": "band gap", "method": {"name": "HSE06, without phonons or spin–orbit coupling", "program": "dft", "known_error": "We have no test on such magnets, and in our tests on four magnetic dioxides of actinides HSE06 missed the measured gap by 0.3 eV on average."}, "notes": ["The least direct gap is taken within one spin.", "HSE06's band edges were sought on its k-mesh, at points where the ground state's bands lie at or near their edges, and where its own levels pointed to a narrower gap. So a place that symmetry doesn't fix is usually taken from those bands, and is only rough.", "HSE06 with spin–orbit coupling isn't set up here for magnets.", "Spin–orbit coupling, which is left out, splits a partly filled f shell, and may change this gap markedly.", "Coordinates of k are in the reciprocal axes of the conventional cell.", "The remaining notes are on the crystal's structure and ground state.", "A partly filled 5f shell has several states in r²SCAN, and a calculation can end in one that is up to 0.1 eV per atom above the lowest, with another gap and another ranking of the magnetic orders.", "The ground state's moments on uranium are the spins alone, without the orbital moments that spin–orbit coupling brings. The real moments on uranium, and their order, may be quite different, or they may vanish.", "r²SCAN puts the filled 5f levels of uranium too high and the empty ones too low, which can close a gap, and then makes its magnetic order unreliable.", "r²SCAN+rVV10 can give a metal moments that are too large, or that the real one lacks, and can choose the wrong order."], "caution": "The crystal's structure or ground state is in some doubt; see the notes after the results.", "structure": {"cell": {"a": 7.11, "b": 12.316, "c": 8.373, "beta": 106.45}, "sites": [["Cs", "2a", 0, 0, 0], ["Cs", "4g", 0, 0.3337, 0], ["Y", "4h", 0, 0.1667, 0.5], ["U", "2d", 0, 0.5, 0.5], ["S", "4i", 0.2217, 0, 0.6841], ["S", "8j", 0.2314, 0.3302, 0.6845]], "relaxed_in": "r²SCAN+rVV10", "starting_structure": "a calculated one from the Alexandria database"}, "values": {"band_gap_eV": 0.77, "gap_type": "indirect", "valence_top_at": "near k = (0.34, 1, −0.36)", "conduction_bottom_at": "zone-boundary point k = (0, 1, 0)", "least_direct_gap_eV": 0.83, "least_direct_gap_at": "zone-boundary point k = (0, 1, 0)", "band_gap_with_spin_orbit_eV": null}, "ground_state": {"method": "r²SCAN+rVV10", "program": "dft", "energy_above_hull_meV_per_atom": 6, "band_gap_eV": 0.0, "band_gap_with_spin_orbit_eV": 0.0, "magnetic_order": "ferromagnetic", "kind_of_order_is_decided_in_this_method": false}, "notes_on_the_results": {"notes": ["Both edges belong to the majority spin.", "The structure was relaxed as a metal's, since r²SCAN+rVV10 leaves it no gap.", "The remaining notes are on the crystal's structure and ground state.", "The magnetic order is undecided, since the lowest states are too close to rank with confidence. The spins lie 7.1 Å or more apart and hardly couple, so they would be paramagnetic at all but the lowest temperatures.", "The ground state's bands, in r²SCAN+rVV10, touch or overlap only slightly, and that functional can close a real gap."]}, "run_times": {"this_property": ["HSE06 single point with band energies, 2 runs (12 atoms, 48 k-points, spin-polarised): 12 min (bands at 8 k-points) and 13 min (bands at 5 k-points) on 16 vCPUs (Intel Xeon).", "HSE06 single point with band energies (12 atoms, 48 k-points, bands at 8 k-points, spin-polarised): 5.2 min on 32 vCPUs (AMD EPYC).", "PBEsol+U single point, 2 runs (12 atoms, 8 k-points, spin-polarised): 17 s to 2.6 min each on 4 vCPUs (Intel Xeon).", "PBEsol+U search for the lowest filling of the orbitals (12 atoms, 8 k-points, spin-polarised, light settings): 89 s on 4 vCPUs (Intel Xeon).", "Together these used 9.7 vCPU-hours."]}}